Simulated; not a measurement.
{"formula": "NaSmP2S6", "space_group": "P2_1/c", "property": "formation and cohesive energy", "units": {"formation energy": "eV per atom"}, "notes": ["The measured volume is a single paper's, mostly at room temperature, and other papers' can differ from it by 1 or 2%.", "These energies are for 0 K, without zero-point motion, and without spin–orbit coupling unless their method names it.", "The starting structure is a measured one from the Crystallography Open Database, with 40 atoms in the primitive cell.", "Our PAW files hold the 4f electrons of Sm in the core, as those of a trivalent ion, so its 4f moments and levels are left out unless a method treats that shell by name.", "A method without structure_from relaxed the crystal itself. Its time sums all of its runs on this crystal, with any search of magnetic orders. A method with structure_from starts from that ground state, whose runs its time leaves out, and so does one with relaxed_again_from, which then relaxes the crystal by its own method. Runs on elements and free atoms, which many crystals share, are mostly left out too. Machines differ, so like runs' times can differ severalfold. K-points are counted before symmetry."], "calculated": {"the local density approximation": [{"method": "LDA", "program": "our DFT code", "notes": ["Its PAW files were made for PBE, and in tests two programs' LDA formation energies typically differed by 0.01 eV per atom, and by 0.02 in oxides."], "values": {"formation energy": -0.982}, "volume_above_measured_percent": -6.1, "vCPU_hours": 1.4, "longest_run": "Our DFT code, LDA relaxation (40 atoms, 18 k-points, 9 steps): 83 s on 16 vCPUs (Intel Xeon)"}], "GGAs": [{"method": "BLYP", "program": "our DFT code", "values": {"formation energy": -0.92}, "volume_above_measured_percent": 14.7, "vCPU_hours": 1.9, "longest_run": "Our DFT code, BLYP single point with band energies (40 atoms, 12 k-points, bands at 58 k-points): 2.2 min on 16 vCPUs (Intel Xeon)"}, {"method": "PBE", "program": "VASP 6.6.1", "values": {"formation energy": -0.929}, "volume_above_measured_percent": 5.3}, {"method": "PBE", "program": "our DFT code", "values": {"formation energy": -0.931}, "volume_above_measured_percent": 5.4, "vCPU_hours": 1.5, "longest_run": "Our DFT code, PBE relaxation (40 atoms, 12 k-points, 11 steps): 2.2 min on 16 vCPUs (Intel Xeon)"}, {"method": "PBEsol", "program": "our DFT code", "values": {"formation energy": -0.961}, "volume_above_measured_percent": -1.4, "vCPU_hours": 0.96, "longest_run": "Our DFT code, PBEsol relaxation (40 atoms, 12 k-points, 9 steps): 63 s on 16 vCPUs (Intel Xeon)"}, {"method": "PBEsol", "program": "VASP 6.6.1", "values": {"formation energy": -0.959}, "volume_above_measured_percent": -1.3}, {"method": "revPBE", "program": "our DFT code", "values": {"formation energy": -0.877}, "volume_above_measured_percent": 11.7, "vCPU_hours": 1.5, "longest_run": "Our DFT code, revPBE relaxation (40 atoms, 12 k-points, 11 steps): 2.4 min on 16 vCPUs (Intel Xeon)"}, {"method": "RPBE", "program": "our DFT code", "values": {"formation energy": -0.871}, "volume_above_measured_percent": 13.6, "vCPU_hours": 2.1, "longest_run": "Our DFT code, RPBE relaxation (40 atoms, 12 k-points, 22 steps): 3.5 min on 16 vCPUs (Intel Xeon)"}], "GGAs with dispersion forces": [{"method": "BEEF-vdW", "program": "VASP 6.6.1", "values": {"formation energy": -0.956}, "volume_above_measured_percent": 5.5}, {"method": "optB86b-vdW", "program": "VASP 6.6.1", "values": {"formation energy": -0.989}, "volume_above_measured_percent": -0.7}, {"method": "optB88-vdW", "program": "VASP 6.6.1", "values": {"formation energy": -1.004}, "volume_above_measured_percent": 0.9}, {"method": "PBE+D3", "program": "our DFT code", "values": {"formation energy": -0.992}, "volume_above_measured_percent": -2.9, "vCPU_hours": 1.5, "longest_run": "Our DFT code, PBE+D3 relaxation (40 atoms, 12 k-points, 8 steps): 2.7 min on 16 vCPUs (Intel Xeon)"}, {"method": "rev-vdW-DF2", "program": "VASP 6.6.1", "values": {"formation energy": -0.982}, "volume_above_measured_percent": -0.4}, {"method": "revPBE+D3", "program": "our DFT code", "values": {"formation energy": -1.021}, "volume_above_measured_percent": -5.4, "vCPU_hours": 1.4, "longest_run": "Our DFT code, revPBE+D3 relaxation (40 atoms, 12 k-points, 8 steps): 1.7 min on 16 vCPUs (Intel Xeon)"}, {"method": "rVV10", "program": "VASP 6.6.1", "values": {"formation energy": -0.973}, "volume_above_measured_percent": 1.8}, {"method": "vdW-DF-cx", "program": "VASP 6.6.1", "values": {"formation energy": -0.986}, "volume_above_measured_percent": -1.4}, {"method": "vdW-DF2", "program": "VASP 6.6.1", "values": {"formation energy": -0.991}, "volume_above_measured_percent": 9.3}, {"method": "vdW-DF3-opt2", "program": "VASP 6.6.1", "values": {"formation energy": -0.984}, "volume_above_measured_percent": -1.4}], "meta-GGAs": [{"method": "LAK", "program": "VASP 6.6.1", "values": {"formation energy": -1.104}, "volume_above_measured_percent": 4.2, "notes_on_the_results": {"notes": ["Its formation energy is from bcc Na (space group Im-3m), rhombohedral Sm (space group R-3m, with weak antiferromagnetic 5d moments in LAK), black P (space group Cmce; measured enthalpies usually start from red P or else from white P, which lies higher) and orthorhombic S₈ (space group Fddd)."]}}, {"method": "MS2", "program": "VASP 6.6.1", "values": {"formation energy": -1.023}, "volume_above_measured_percent": 1.9}, {"method": "OFR2", "program": "VASP 6.6.1", "notes": ["In our tests this functional took one or more elements, which it isn't run on, to energies that seem too low by over 0.1 eV per atom. A compound could do the same."], "values": {"formation energy": -0.996}, "volume_above_measured_percent": -0.9}, {"method": "revTPSS", "program": "VASP 6.6.1", "notes": ["In our tests this functional took one or more elements, which it isn't run on, to energies that seem too low by over 0.1 eV per atom. A compound could do the same."], "values": {"formation energy": -0.986}, "volume_above_measured_percent": 2.2}, {"method": "r²SCAN", "program": "our DFT code", "values": {}, "volume_above_measured_percent": 2.3, "vCPU_hours": 0.6, "longest_run": "Our DFT code, r²SCAN single point with band energies (40 atoms, 12 k-points, bands at 51 k-points): 49 s on 16 vCPUs (AMD EPYC)"}, {"method": "r²SCAN", "program": "VASP 6.6.1", "values": {}, "volume_above_measured_percent": 2.2}, {"method": "r²SCAN+D3", "program": "our DFT code", "values": {}, "volume_above_measured_percent": -1.2, "vCPU_hours": 0.74, "longest_run": "Our DFT code, r²SCAN+D3 single point (40 atoms, 12 k-points, spin-polarised): 34 s on 16 vCPUs (Intel Xeon)"}, {"method": "r²SCAN+D4", "program": "our DFT code", "values": {}, "volume_above_measured_percent": -0.1, "vCPU_hours": 0.78, "longest_run": "Our DFT code, r²SCAN+D4 single point with band energies (40 atoms, 12 k-points, bands at 51 k-points): 46 s on 16 vCPUs (Intel Xeon)"}, {"method": "r²SCAN+rVV10", "program": "our DFT code", "values": {}, "volume_above_measured_percent": -0.6, "vCPU_hours": 0.85, "longest_run": "Our DFT code, r²SCAN+rVV10 single point with band energies (40 atoms, 12 k-points, bands at 51 k-points): 60 s on 16 vCPUs (Intel Xeon)"}, {"method": "r²SCAN-L", "program": "VASP 6.6.1", "notes": ["In our tests this functional took one or more elements, which it isn't run on, to energies that seem too low by over 0.1 eV per atom. A compound could do the same."], "values": {"formation energy": -1.045}, "volume_above_measured_percent": 1.4}, {"method": "SCAN", "program": "VASP 6.6.1", "values": {"formation energy": -1.101}, "volume_above_measured_percent": 1.0}], "hybrid functionals": [{"method": "B3LYP", "program": "our DFT code", "values": {"formation energy": -1.042}, "volume_above_measured_percent": 10.8, "vCPU_hours": 19, "longest_run": "Our DFT code, B3LYP relaxation (40 atoms, 9 k-points, 12 steps): 28 min on 32 vCPUs (Intel Xeon)"}, {"method": "HSE06", "program": "our DFT code", "values": {}, "volume_above_measured_percent": 3.7, "vCPU_hours": 7.5, "longest_run": "Our DFT code, HSE06 relaxation (40 atoms, 9 k-points, 9 steps): 8.2 min on 32 vCPUs (AMD EPYC)"}, {"method": "HSE06+D3", "program": "our DFT code", "values": {"formation energy": -1.111}, "volume_above_measured_percent": -5.1, "vCPU_hours": 11, "longest_run": "Our DFT code, HSE06+D3 relaxation (40 atoms, 9 k-points, 8 steps): 12 min on 32 vCPUs (Intel Xeon)"}, {"method": "HSEsol", "program": "our DFT code", "values": {"formation energy": -1.073}, "volume_above_measured_percent": -1.0, "vCPU_hours": 13, "longest_run": "Our DFT code, HSEsol relaxation (40 atoms, 9 k-points, 9 steps): 17 min on 32 vCPUs (Intel Xeon)"}, {"method": "PBE0", "program": "our DFT code", "values": {}, "volume_above_measured_percent": 3.5, "vCPU_hours": 19, "longest_run": "Our DFT code, PBE0 relaxation (40 atoms, 9 k-points, 10 steps): 23 min on 32 vCPUs (Intel Xeon)"}, {"method": "r²SCAN0", "program": "our DFT code", "values": {}, "volume_above_measured_percent": 1.7, "vCPU_hours": 8.4, "longest_run": "Our DFT code, r²SCAN0 relaxation (40 atoms, 9 k-points, 5 steps): 9.5 min on 32 vCPUs (Intel Xeon)"}, {"method": "r²SCANh", "program": "our DFT code", "values": {}, "volume_above_measured_percent": 2.1, "vCPU_hours": 8.7, "longest_run": "Our DFT code, r²SCANh relaxation (40 atoms, 9 k-points, 5 steps): 11 min on 32 vCPUs (Intel Xeon)"}]}, "without_a_value": [{"methods": ["HSE06 in VASP"], "why": "Our set-up doesn't run it."}, {"methods": ["AM05 in VASP"], "why": "It ran, and gave no value of this that we count. Its report says: Elemental S couldn't be calculated in AM05, so there is no formation energy."}, {"methods": ["r²SCAN in ABINIT"], "why": "Our set-up doesn't run it."}], "notes_on_the_results": {"notes_on_several_methods": [{"methods": ["LDA", "BLYP", "PBE", "PBEsol", "revPBE", "RPBE", "BEEF-vdW", "optB86b-vdW", "optB88-vdW", "PBE+D3", "rev-vdW-DF2", "revPBE+D3", "rVV10", "vdW-DF-cx", "vdW-DF2", "vdW-DF3-opt2", "MS2", "OFR2", "revTPSS", "r²SCAN", "r²SCAN+D3", "r²SCAN+D4", "r²SCAN+rVV10", "r²SCAN-L", "SCAN", "B3LYP", "HSE06", "HSE06+D3", "HSEsol", "PBE0", "r²SCAN0", "r²SCANh"], "note": "Its formation energy is from bcc Na (space group Im-3m), rhombohedral Sm (space group R-3m), black P (space group Cmce; measured enthalpies usually start from red P or else from white P, which lies higher) and orthorhombic S₈ (space group Fddd)."}]}}